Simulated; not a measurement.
{"formula": "HfAl2", "space_group": "P6_3/mmc", "property": "relaxed structure and ground state", "method": {"name": "RPBE", "program": "dft", "in_general": "The crystal is relaxed with density functional theory in a plane-wave PAW code, using RPBE, a GGA functional, with spin. DFT starts from a learned potential's guess (PET-MAD or PET-OMat) where that lies near the starting structure, and from the starting structure too where the guess goes far. A few collinear magnetic orders are tried wherever a moment survives, and the relaxation keeps the starting symmetry unless such an order lowers it. All this is at 0 K, for perfectly ordered crystals, without zero-point energy, spin–orbit coupling, a Hubbard U or long-range dispersion forces."}, "structure": {"cell": {"a": 5.292, "c": 8.763}, "sites": [["Hf", "4f", "1/3", "2/3", 0.0643], ["Al", "2a", 0, 0, 0], ["Al", "6h", 0.8292, 0.6584, 0.25]], "relaxed_in": "RPBE", "starting_structure": "a calculated one from the Materials Project", "before_relaxation": {"space_group": "P6_3/mmc", "cell": {"a": 5.221, "c": 8.656}, "sites": [["Hf", "4f", "1/3", "2/3", 0.0648], ["Al", "2a", 0, 0, 0], ["Al", "6h", 0.8293, 0.6586, 0.25]]}}, "values": {"volume_Å3_per_atom": 17.71, "density_g_per_cm3": 7.26, "formation_energy_eV_per_atom": -0.434, "band_gap_eV": 0.0, "magnetic_order": "none"}, "notes_on_the_results": {"notes": ["Relaxed HfAl₂: space group P6_3/mmc, 12 atoms in the primitive cell, 17.71 Å³ per atom, 7.26 g/cm³", "Neighbours: Hf has 12 Al (9 at 3.11 and 3 at 3.13 Å) and 4 Hf (1 at 3.25 and 3 at 3.26 Å). Al1 has 6 Al at 2.69 Å and 6 Hf at 3.11 Å [icosahedron]. Al2 has 6 Al (2 at 2.58, 2 at 2.69 and 2 at 2.71 Å) and 6 Hf (4 at 3.11 and 2 at 3.13 Å) [icosahedron].", "Formation energy: −0.434 eV per atom, from hcp Hf (space group P6_3/mmc) and fcc Al (space group Fm-3m).", "Magnetism: no moments. No lower state came from starting with parallel spins.", "Band gap (RPBE): none, so it is a metal. The density of states at the Fermi level, averaged over about 0.1 eV, is 0.31 per eV per atom."]}, "run_times": {"this_calculation": ["RPBE single point, 5 runs (12 atoms): from 9 s (196 k-points, light settings) to 42 s (600 k-points) on 4 vCPUs, summing to 91 s.", "RPBE relaxation (12 atoms, 245 k-points, 6 steps): 20 s on 4 vCPUs (AMD EPYC).", "RPBE single point with band energies (12 atoms, 320 k-points, bands at 112 k-points): 29 s on 4 vCPUs (AMD EPYC).", "Together these used 9.3 vCPU-minutes."]}}